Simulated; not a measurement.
{"formula": "Ti4Ge3Si", "space_group": "P2_1/m", "property": "shifts of the vibrations at Γ with pressure", "method": {"name": "harmonic modes at Γ, from force constants by perturbation theory in r²SCAN, in cells with 2% less and more volume, with the shape and atoms relaxed", "program": "The DFT code, with our own scripts for the modes and their slopes", "known_error": "In our only test on a metal, Sb, the slope was nearly twice the measured one, while in 14 insulators without moments, half of 62 measured slopes, all under 10 cm⁻¹ per GPa, were met within 0.4."}, "notes": ["A Grüneisen parameter is −d ln ν/d ln V, and a slope is that times the frequency over the bulk modulus, both at zero pressure and 0 K.", "In our tests, two codes' Grüneisen parameters differed by up to 0.15 for lines above 170 cm⁻¹, and mostly by up to 0.4 for those from 90 to 150, and none under 90 was compared. For a line near 90 cm⁻¹ that pressure softens fast, they were −5.9 and −4.4.", "The cell's angles change too, so the axes' changes needn't add up to the volume's.", "The k-points can move a metal's low modes far: in our tests a denser mesh raised one by half in one metal, and made a large imaginary one real in another."], "caution": "Some of these results are doubtful; see the notes after them.", "values": {"highest_mode_slope_cm-1_per_GPa": 4.6, "highest_mode_gruneisen_parameter": 1.65, "least_gruneisen_parameter_of_modes_from_50_cm-1": 1.3, "modes": [{"frequency_cm-1": 79, "symmetry": "Bu", "allowed_in": "infrared", "gruneisen_parameter": 1.3, "slope_cm-1_per_GPa": 0.8, "kinetic_energy_and_motion": "Ge 67%, Ti 32%"}, {"frequency_cm-1": 88, "symmetry": "Ag", "allowed_in": "Raman", "gruneisen_parameter": 1.4, "slope_cm-1_per_GPa": 0.9, "kinetic_energy_and_motion": "Ge 45%, Ti 42%"}, {"frequency_cm-1": 111, "symmetry": "Au", "allowed_in": "infrared", "gruneisen_parameter": 1.8, "slope_cm-1_per_GPa": 1.4, "kinetic_energy_and_motion": "Ge 67%, Ti 33%"}, {"frequency_cm-1": 117, "symmetry": "Bg", "allowed_in": "Raman", "gruneisen_parameter": 2.0, "slope_cm-1_per_GPa": 1.7, "kinetic_energy_and_motion": "Ge 47%, Ti 45%"}, {"frequency_cm-1": 120, "symmetry": "Ag", "allowed_in": "Raman", "gruneisen_parameter": 1.7, "slope_cm-1_per_GPa": 1.5, "kinetic_energy_and_motion": "Ge 68%, Ti 30%"}, {"frequency_cm-1": 121, "symmetry": "Bu", "allowed_in": "infrared", "gruneisen_parameter": 1.3, "slope_cm-1_per_GPa": 1.1, "kinetic_energy_and_motion": "Ge 68%, Ti 27%"}, {"frequency_cm-1": 132, "symmetry": "Bu", "allowed_in": "infrared", "gruneisen_parameter": 1.5, "slope_cm-1_per_GPa": 1.4, "kinetic_energy_and_motion": "Ge 61%, Ti 35%"}, {"frequency_cm-1": 136, "symmetry": "Ag", "allowed_in": "Raman", "gruneisen_parameter": 1.5, "slope_cm-1_per_GPa": 1.5, "kinetic_energy_and_motion": "Ti 47%, Ge 43%"}, {"frequency_cm-1": 142, "symmetry": "Bg", "allowed_in": "Raman", "gruneisen_parameter": 2.1, "slope_cm-1_per_GPa": 2.1, "kinetic_energy_and_motion": "Ti 60%, Ge 33%"}, {"frequency_cm-1": 149, "symmetry": "Ag", "allowed_in": "Raman", "gruneisen_parameter": 1.7, "slope_cm-1_per_GPa": 1.8, "kinetic_energy_and_motion": "Ge 77%, Ti 23%"}, {"frequency_cm-1": 163, "symmetry": "Ag", "allowed_in": "Raman", "gruneisen_parameter": 1.5, "slope_cm-1_per_GPa": 1.8, "kinetic_energy_and_motion": "Ge 52%, Ti 46%"}, {"frequency_cm-1": 172, "symmetry": "Bg", "allowed_in": "Raman", "gruneisen_parameter": 1.83, "slope_cm-1_per_GPa": 2.2, "kinetic_energy_and_motion": "Ge 52%, Ti 48%; stretches Ge–Ge"}, {"frequency_cm-1": 172, "symmetry": "Ag", "allowed_in": "Raman", "gruneisen_parameter": 1.69, "slope_cm-1_per_GPa": 2.1, "kinetic_energy_and_motion": "Ge 52%, Ti 46%"}, {"frequency_cm-1": 176, "symmetry": "Bu", "allowed_in": "infrared", "gruneisen_parameter": 1.62, "slope_cm-1_per_GPa": 2.0, "kinetic_energy_and_motion": "Ge 55%, Ti 33%"}, {"frequency_cm-1": 178, "symmetry": "Au", "allowed_in": "infrared", "gruneisen_parameter": 1.78, "slope_cm-1_per_GPa": 2.3, "kinetic_energy_and_motion": "Ge 70%, Ti 30%"}, {"frequency_cm-1": 193, "symmetry": "Bu", "allowed_in": "infrared", "gruneisen_parameter": 1.68, "slope_cm-1_per_GPa": 2.3, "kinetic_energy_and_motion": "Ti 64%, Ge 29%"}, {"frequency_cm-1": 197, "symmetry": "Ag", "allowed_in": "Raman", "gruneisen_parameter": 1.79, "slope_cm-1_per_GPa": 2.5, "kinetic_energy_and_motion": "Ti 67%, Ge 23%"}, {"frequency_cm-1": 206, "symmetry": "Au", "allowed_in": "infrared", "gruneisen_parameter": 1.87, "slope_cm-1_per_GPa": 2.8, "kinetic_energy_and_motion": "Ti 51%, Ge 34%"}, {"frequency_cm-1": 225, "symmetry": "Au", "allowed_in": "infrared", "gruneisen_parameter": 2.1, "slope_cm-1_per_GPa": 3.4, "kinetic_energy_and_motion": "Ti 100%"}, {"frequency_cm-1": 226, "symmetry": "Bu", "allowed_in": "infrared", "gruneisen_parameter": 1.46, "slope_cm-1_per_GPa": 2.4, "kinetic_energy_and_motion": "Ti 49%, Ge 36%"}, {"frequency_cm-1": 226, "symmetry": "Ag", "allowed_in": "Raman", "gruneisen_parameter": 1.55, "slope_cm-1_per_GPa": 2.5, "kinetic_energy_and_motion": "Ge 50%, Ti 35%, Si 15%"}, {"frequency_cm-1": 227, "symmetry": "Bg", "allowed_in": "Raman", "gruneisen_parameter": 2.08, "slope_cm-1_per_GPa": 3.4, "kinetic_energy_and_motion": "Ti 99%"}, {"frequency_cm-1": 250, "symmetry": "Ag", "allowed_in": "Raman", "gruneisen_parameter": 2.06, "slope_cm-1_per_GPa": 3.7, "kinetic_energy_and_motion": "Ti 84%"}, {"frequency_cm-1": 250, "symmetry": "Bu", "allowed_in": "infrared", "gruneisen_parameter": 1.98, "slope_cm-1_per_GPa": 3.5, "kinetic_energy_and_motion": "Ti 82%, Ge 17%"}, {"frequency_cm-1": 252, "symmetry": "Bg", "allowed_in": "Raman", "gruneisen_parameter": 1.8, "slope_cm-1_per_GPa": 3.2, "kinetic_energy_and_motion": "Ge 71%, Ti 28%"}, {"frequency_cm-1": 263, "symmetry": "Au", "allowed_in": "infrared", "gruneisen_parameter": 1.78, "slope_cm-1_per_GPa": 3.4, "kinetic_energy_and_motion": "Ti 67%, Ge 33%"}, {"frequency_cm-1": 266, "symmetry": "Bu", "allowed_in": "infrared", "gruneisen_parameter": 1.85, "slope_cm-1_per_GPa": 3.5, "kinetic_energy_and_motion": "Ti 71%, Ge 29%"}, {"frequency_cm-1": 276, "symmetry": "Ag", "allowed_in": "Raman", "gruneisen_parameter": 1.68, "slope_cm-1_per_GPa": 3.3, "kinetic_energy_and_motion": "Ti 67%, Ge 32%"}, {"frequency_cm-1": 278, "symmetry": "Bu", "allowed_in": "infrared", "gruneisen_parameter": 1.58, "slope_cm-1_per_GPa": 3.1, "kinetic_energy_and_motion": "Ti 66%, Ge 33%"}, {"frequency_cm-1": 282, "symmetry": "Bg", "allowed_in": "Raman", "gruneisen_parameter": 1.88, "slope_cm-1_per_GPa": 3.8, "kinetic_energy_and_motion": "Ti 49%, Ge 47%"}, {"frequency_cm-1": 284, "symmetry": "Ag", "allowed_in": "Raman", "gruneisen_parameter": 1.71, "slope_cm-1_per_GPa": 3.5, "kinetic_energy_and_motion": "Ti 65%, Ge 33%"}, {"frequency_cm-1": 285, "symmetry": "Au", "allowed_in": "infrared", "gruneisen_parameter": 1.75, "slope_cm-1_per_GPa": 3.5, "kinetic_energy_and_motion": "Ti 58%, Ge 41%"}, {"frequency_cm-1": 287, "symmetry": "Bu", "allowed_in": "infrared", "gruneisen_parameter": 1.65, "slope_cm-1_per_GPa": 3.4, "kinetic_energy_and_motion": "Ti 63%, Ge 35%"}, {"frequency_cm-1": 288, "symmetry": "Ag", "allowed_in": "Raman", "gruneisen_parameter": 1.77, "slope_cm-1_per_GPa": 3.6, "kinetic_energy_and_motion": "Ti 69%, Ge 30%"}, {"frequency_cm-1": 293, "symmetry": "Bg", "allowed_in": "Raman", "gruneisen_parameter": 1.86, "slope_cm-1_per_GPa": 3.9, "kinetic_energy_and_motion": "Ti 54%, Ge 44%"}, {"frequency_cm-1": 295, "symmetry": "Bu", "allowed_in": "infrared", "gruneisen_parameter": 1.71, "slope_cm-1_per_GPa": 3.6, "kinetic_energy_and_motion": "Ti 67%, Ge 29%"}, {"frequency_cm-1": 295, "symmetry": "Ag", "allowed_in": "Raman", "gruneisen_parameter": 1.75, "slope_cm-1_per_GPa": 3.7, "kinetic_energy_and_motion": "Ti 64%, Ge 35%"}, {"frequency_cm-1": 299, "symmetry": "Bu", "allowed_in": "infrared", "gruneisen_parameter": 1.75, "slope_cm-1_per_GPa": 3.7, "kinetic_energy_and_motion": "Ti 69%, Ge 31%"}, {"frequency_cm-1": 302, "symmetry": "Ag", "allowed_in": "Raman", "gruneisen_parameter": 1.71, "slope_cm-1_per_GPa": 3.7, "kinetic_energy_and_motion": "Ti 59%, Ge 40%"}, {"frequency_cm-1": 359, "symmetry": "Ag", "allowed_in": "Raman", "gruneisen_parameter": 1.47, "slope_cm-1_per_GPa": 3.8, "kinetic_energy_and_motion": "Si 65%, Ti 33%"}, {"frequency_cm-1": 360, "symmetry": "Bu", "allowed_in": "infrared", "gruneisen_parameter": 1.42, "slope_cm-1_per_GPa": 3.6, "kinetic_energy_and_motion": "Si 65%, Ti 33%"}, {"frequency_cm-1": 368, "symmetry": "Ag", "allowed_in": "Raman", "gruneisen_parameter": 1.6, "slope_cm-1_per_GPa": 4.2, "kinetic_energy_and_motion": "Si 75%, Ti 21%; stretches Ge–Si"}, {"frequency_cm-1": 369, "symmetry": "Bu", "allowed_in": "infrared", "gruneisen_parameter": 1.6, "slope_cm-1_per_GPa": 4.2, "kinetic_energy_and_motion": "Si 74%, Ti 21%; stretches Ge–Si"}, {"frequency_cm-1": 389, "symmetry": "Bg", "allowed_in": "Raman", "gruneisen_parameter": 1.67, "slope_cm-1_per_GPa": 4.6, "kinetic_energy_and_motion": "Si 77%, Ti 17%; stretches Ge–Si"}, {"frequency_cm-1": 390, "symmetry": "Au", "allowed_in": "infrared", "gruneisen_parameter": 1.65, "slope_cm-1_per_GPa": 4.6, "kinetic_energy_and_motion": "Si 78%, Ti 16%; stretches Ge–Si"}], "bulk_modulus_GPa": 140, "percent_change_of_axes_for_1_percent_of_volume": {"a": 0.31, "b": 0.29, "c": 0.4}}, "structure": {"cell": {"a": 5.078, "b": 3.701, "c": 13.306, "beta": 90.22}, "sites": [["Ti", "2e", 0.1244, 0.25, 0.3367], ["Ti", "2e", 0.1334, 0.25, 0.8349], ["Ti", "2e", 0.3629, 0.25, 0.5926], ["Ti", "2e", 0.3672, 0.25, 0.0892], ["Ge", "2e", 0.6518, 0.25, 0.7735], ["Ge", "2e", 0.8376, 0.25, 0.5248], ["Ge", "2e", 0.8414, 0.25, 0.0261], ["Si", "2e", 0.6491, 0.25, 0.2731]], "relaxed_in": "r²SCAN", "starting_structure": "an ordered model of a disordered alloy, made by putting other elements into a structure from the Materials Project or the Crystallography Open Database and relaxing it with the learned potential PET-OMat"}, "ground_state": {"method": "r²SCAN", "program": "dft", "energy_above_hull_meV_per_atom": 32, "magnetic_order": "none"}, "notes_on_the_results": {"notes": ["If it's really a metal, free electrons largely hide the infrared lines.", "A separate calculation of its harmonic spectrum, by frozen waves, found no imaginary mode at its own wavevectors."]}, "run_times": {"this_property": ["r²SCAN relaxation in a fixed cell, 7 runs (16 atoms, 352 k-points): from 39 s (2 steps) to 84 s (5 steps) on 16 vCPUs (AMD EPYC), summing to 6.1 min.", "r²SCAN DFPT Γ-point phonons with their ground state, 3 runs (16 atoms, 352 k-points): 90 to 96 min each on 16 vCPUs (AMD EPYC), summing to 4.6 h.", "Together these used 76 vCPU-hours."]}}